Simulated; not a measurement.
{"step": "IrF6* → IrF5* + F*", "covered_by": "CH3*, 12 in the cell, or 7.6 a nm²", "face": "IrSi(011)", "about": "Part of a network of reactions for the thermal atomic layer deposition of IrSi on itself. The slab was cut from the crystal at rev-vdW-DF2's lattice (a = 5.556, b = 3.295, c = 6.265 Å), and is 7.4 Å thick, with its lowest 50% of atoms held and Si outermost. In rev-vdW-DF2 it had the lowest surface energy, by only 1 to 3%, of 38 endings of 9 low-index faces that aren't polar, each in its smallest cell, at chemical potentials midway between those of the film's equilibria with its two neighbouring solids. In rev-vdW-DF2's tests of this slab with Cl, CO and an adatom, a finer k-mesh than the energies' moved an energy of adsorption by up to 0.03 eV (1.6%), and more held layers by 0.07 eV (4.1%), where the percentages are of those energies' mean size.", "method": "Plane-wave PAW DFT in our DFT code. rev-vdW-DF2 made the structures and vibrations, from starts that learned potentials proposed, and r²SCAN+rVV10, optB88-vdW and RPBE are single points on those structures. optB88-vdW is close kin to rev-vdW-DF2, so their agreement shows little. RPBE has no dispersion, so it binds large fragments too weakly, to the slab and to each other. A star marks what is adsorbed. Energies are electronic, with no zero-point energy unless they say so. PET-MAD ran with D3 dispersion. The slab is Ir48Si48, with its lowest 48 atoms held, in a cell of 1.57 nm² by 25 Å, with a dipole correction. Its k-mesh is 2×2 shifted for structures and 2×2 shifted for energies, which are extrapolated from a Gaussian smearing of 0.2 eV. Each energy had a search for lower electronic states. rev-vdW-DF2's also tested for a magnet, and the other methods have spin only where it found one. In a bond or a structure the slab's atoms are marked (s) and the layer's (l), and z is from the slab's highest atom under the layer alone. Atoms count as bonded within 1.22 times the sum of their covalent radii plus 0.1 Å, and hollows of different stacking aren't told apart. Wavenumbers are with the slab held still, so by the reduced mass the stretch of a bond to one of its atoms is too low, by up to about half where that atom is much the lighter. The layer is held still too, so the stretch of a heavy atom's bond to one of its light atoms can be several times too low. The layer's copies are spectators, and whatever the equation names is added to them. Every structure has that same count, which stay whole on the slab but are arranged anew, and its energy is taken against the layer alone, as its own search arranged it, which needn't be the lowest way. What is added can squeeze the spectators into the rest of a small cell, which can cost more than on a wide face at this coverage. Only a metal atom that is added, bare or in a complex, may bond to spectators, and not if one of its ligands is their like. Any other bond to one counts as another species, and so as another step. Whether such a layer would form, or last at a process's temperature, isn't tested here. Each reactant and product is at its lowest found, in a cell of its own with the whole layer. But IrF6* was sought by landing the free molecule, so a lower form may lie behind a barrier. A path may pass through such a form, and the values still count from the given one.", "the_layer_alone_in_rev-vdW-DF2": {"copies_by_their_bonds": {"C to 1 Si": 8, "C to 1 Ir": 4}}, "search": "The learned potential PET-MAD began 18 scans and 40 guesses with the bonds half made, tried tops in 112 further arrangements of the spectators, and refined the lowest. DFT tried 3 of its lowest paths, and a lower one may exist. Moves between sites, of the spectators too, are taken to be faster than the step.", "known_errors": ["Against 15 barriers of small molecules on Ru, Rh, Ir and NiAl, derived from measurements (three are those of functionals that match molecular beams, one of them RPBE), the mean absolute error was 0.41 eV (46% of the mean size) in rev-vdW-DF2, 0.50 (55%) in r²SCAN+rVV10, 0.35 (39%) in optB88-vdW and 0.16 (18%) in RPBE. On average rev-vdW-DF2 put the 7 from the gas 0.56 eV (77%) too low, the 5 splittings on the surface 0.29 eV (31%) too low and the 3 recombinations 0.28 eV (22%) too high. In rev-vdW-DF2, 29 differences between them of over 0.2 eV (0.87 on average) were 58% off, and 86% had the right sign. So rev-vdW-DF2 missed our pass mark (0.2 eV and 25%, with differences under 50% off and 85% right in sign). RPBE met it. Trends between faces are barely tested. No measured case had a halogen, a precursor or a large ligand, or was on Mo or a silicide.", "In all 26 whole reactions that were checked against tabulated enthalpies (of metal halides, carbonyls and RuO₄), all four methods put the way from the gaseous precursor to the film too far uphill, by a mean 1.6 to 1.9 eV a molecule (47% to 57% of the mean size). Their spread doesn't show this error, and how it's shared among the steps is unknown.", "That check is of clean faces. Among spectators only two values were checked, water's binding among O on Ru and CO's barrier to burning among O on Rh (with 0.44 of a layer, against the measured 0.5), and the mean absolute error was 0.18 eV (20% of the mean size) in rev-vdW-DF2, 0.33 (37%) in r²SCAN+rVV10, 0.18 (21%) in optB88-vdW and 0.27 (30%) in RPBE. These are too few for a pass.", "A lower arrangement may exist. A fragment that is no step's reactant has seldom had such a start.", "Of 161 random states and tops on covered faces, a search twice as long from another seed found one lower by over 0.1 eV for 29 (18%), by 1.12 eV at most, and only a higher one for 25. It found one for 1 of the 2 that had none.", "In 14 random cases with no spin in the narrower cells, VASP's r²SCAN+rVV10 gave the saddles' heights over their two ends within 0.008 eV of this program's on average (1.0% of their mean size), and 0.04 eV at worst."], "outcome": "The top is a saddle that was converged on DFT's forces, with a negative curvature along its mode. DFT relaxations from its two sides gave the structures before and after it. Those could stop at 0.05 eV/Å, so either may be a shelf and no true minimum.", "top_above_the_reactants_eV": {"covered": {"rev-vdW-DF2": 0.19, "r²SCAN+rVV10": 0.08, "optB88-vdW": 0.21, "RPBE": 0.53, "range": "0.45 eV, 178% of their mean size (0.13 eV without RPBE)"}, "clean": {"rev-vdW-DF2": 0.15, "r²SCAN+rVV10": 0.21, "optB88-vdW": 0.15, "RPBE": 0.3}}, "top_above_the_free_molecule_eV": {"covered": {"rev-vdW-DF2": -2.75, "r²SCAN+rVV10": -3.32, "optB88-vdW": -2.93, "RPBE": -0.34, "range": "2.98 eV, 128% of their mean size (0.57 eV without RPBE)", "signs": "agree"}, "clean": {"rev-vdW-DF2": -4.21, "r²SCAN+rVV10": -4.66, "optB88-vdW": -4.45, "RPBE": -3.12}}, "rise_of_the_top_from_the_clean_face_eV": {"rev-vdW-DF2": 1.46, "r²SCAN+rVV10": 1.34, "optB88-vdW": 1.51, "RPBE": 2.78, "range": "1.44 eV, 81% of their mean size (0.17 eV without RPBE)", "signs": "agree"}, "rates": {"about": "By transition-state theory, at kT/h over the highest in free energy of the top and the two sides, with no tunnelling, diffusion or count of equivalent paths. Where two fragments meet, a constant is per site, and is to be multiplied by both coverages. The adsorbate's atoms vibrate harmonically on a rigid slab, with imaginary modes and those under 50 cm⁻¹ raised to that, which understates the entropy of what is loosely bound. They leave out the layer's own vibrations and the entropy of its arrangements. The products apart have no energy here, so no rise to them is counted.", "°C": [200, 300, 400], "forward": {"rev-vdW-DF2_zero_point_change_to_the_top_eV": 0.0, "rev-vdW-DF2_prefactor_over_the_top_at_300_°C_per_s": "1.5e+12", "log10_rate_constant_per_s": {"rev-vdW-DF2": [10.2, 10.5, 10.8], "r²SCAN+rVV10": [11.3, 11.5, 11.6], "optB88-vdW": [9.9, 10.3, 10.6], "RPBE": [6.6, 7.5, 8.2], "range": [4.7, 4.0, 3.4], "range_without_RPBE": [1.4, 1.2, 1.0]}}, "from_the_gas": {"about": "Of an ideal gas that is trapped at every collision, and then either leaves or takes this step, on 15 sites a nm². It assumes a free way to where the path begins, which may be a ready hole in the layer, so the real chance may be orders of magnitude lower.", "collisions_per_site_and_s_at_10_Pa": [4600.0, 4200.0, 3900.0], "log10_chance_per_collision_if_the_way_in_is_free": {"rev-vdW-DF2": [0.0, 0.0, 0.0], "r²SCAN+rVV10": [0.0, 0.0, 0.0], "optB88-vdW": [0.0, 0.0, 0.0], "RPBE": [-1.2, -1.7, -1.9], "range": [1.2, 1.7, 1.9], "range_without_RPBE": [0.0, 0.0, 0.0]}}}, "in_rev-vdW-DF2": {"apart": {"IrF6*": "F to 1 Si (×2)"}, "along_the_path": {"before": {"eV_against_the_top_on_the_structures_mesh": -0.17, "parting_Ir1–F5_Å": 2.21, "bonded": "F to 1 Ir; F to 1 Si (×2)"}, "top": {"eV_against_the_top_on_the_structures_mesh": 0.0, "parting_Ir1–F5_Å": 2.64, "bonded": "Ir to 1 Ir; F to 1 Ir; F to 1 Si (×2)"}, "after": {"eV_against_the_top_on_the_structures_mesh": -0.12, "parting_Ir1–F5_Å": 3.16, "bonded": "Ir to 1 Ir and 1 Si; F to 1 Ir; F to 1 Si (×2)"}}, "at_the_top": {"bonds_to_the_slab_Å": {"Ir1–Ir(s)": [2.98], "F3–Ir(s)": [2.28], "F5–Si(s)": [1.64], "F7–Si(s)": [1.7]}, "own_bonds_Å": {"Ir1–F2": 1.91, "Ir1–F3": 2.1, "Ir1–F4": 1.92, "Ir1–F6": 1.9, "Ir1–F7": 2.17}, "bader_charge_e": -2.28, "bader_charges_e": {"Ir1": 1.63, "F2": -0.56, "F3": -0.64, "F4": -0.56, "F5": -0.84, "F6": -0.52, "F7": -0.81}, "work_function_eV": {"the_layer_alone": 4.38, "with_it": 5.42}, "wavenumbers_cm-1": "35i 49 73 90 122 130 137 172 207 215 222 247 263 325 348 372 504 576 588 599 606", "to_the_nearest_spectators_Å": ["F2–H(l) 2.09", "F7–H(l) 2.10", "F4–H(l) 2.13"], "structure_Å": "Ir1 0.00 0.00 2.07; F2 -1.55 -0.97 2.60; F3 -1.33 1.29 1.08; F4 1.15 -0.91 3.30; F5 0.47 -2.53 1.47; F6 -0.04 1.56 3.15; F7 1.89 0.91 1.51; Ir(s) -0.03 -0.29 -0.90; Ir(s) -2.05 1.72 -1.04; Si(s) 0.56 -2.49 -0.17; Si(s) 1.94 0.91 -0.19; H(l) -2.98 0.51 2.25; H(l) 1.75 2.99 1.74; H(l) 2.43 -1.63 1.76"}}, "notes": ["On the clean face, the saddle's mode hardly changes the reacting Ir–F distance, so it's mainly another motion, such as a turn, a slide or an approach to the slab."], "doubts": ["The barrier to getting through the layer from the gas has no estimate here, and may be what limits this step.", "Some of these results are doubtful; see the notes after them."], "notes_on_the_results": {"doubts": ["On PET-MAD 21 of 112 starts of IrF6* on the clean face broke up, so it may split as it lands. Its state is only the lowest that stayed whole."]}, "run_times": ["a search for a fragment's layers with the learned potential PET-MAD (176 atoms): 4,402 s on 16 vCPUs (AMD EPYC).", "anneals by molecular dynamics, and relaxations with a learned potential, and not DFT (144 atoms): 123 s on one shared H100.", "relaxations with a learned potential, and not DFT (144 atoms): 2 s on one shared H100.", "rev-vdW-DF2 relaxation of a slab in our DFT code, 5 runs (144 atoms): 119 to 395 s each on 16 vCPUs (AMD EPYC, Intel Xeon).", "rev-vdW-DF2 single point on a slab in our DFT code, with a search for lower electronic states, 3 runs (144 to 151 atoms): 44 to 676 s each on 16 vCPUs (AMD EPYC, Intel Xeon).", "a search for a fragment's poses with the learned potential PET-MAD (103 atoms): 620 s on 16 vCPUs (AMD EPYC).", "a search for a step's saddles with the learned potential PET-MAD, 2 runs (103 to 151 atoms): 1,423 to 3,787 s each on 16 vCPUs (AMD EPYC).", "a search for a fragment's poses among spectators with the learned potential PET-MAD (151 atoms): 580 s on 16 vCPUs (AMD EPYC).", "rev-vdW-DF2 search for a saddle and its ends in our DFT code, with the learned potential PET-MAD choosing the steps (151 atoms): 2,466 s on 16 vCPUs (Intel Xeon).", "r²SCAN+rVV10 single point on a slab in our DFT code, with a search for lower electronic states, 2 runs (144 to 151 atoms): 213 to 377 s each on 16 vCPUs (AMD EPYC, Intel Xeon).", "optB88-vdW single point on a slab in our DFT code, with a search for lower electronic states, 2 runs (144 to 151 atoms): 58 to 93 s each on 16 vCPUs (AMD EPYC, Intel Xeon).", "RPBE single point on a slab in our DFT code, with a search for lower electronic states, 2 runs (144 to 151 atoms): 41 to 98 s each on 16 vCPUs (AMD EPYC, Intel Xeon).", "rev-vdW-DF2 force constants of an adsorbate by finite differences in our DFT code, 2 runs (151 atoms): 536 to 1,094 s each on 16 vCPUs (AMD EPYC, Intel Xeon)."]}